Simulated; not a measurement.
{"material": "amorphous Al₈₆Hf₇Si₇ oxide", "nominal_atomic_percent": {"Al": 33.46, "Hf": 2.72, "O": 61.09, "Si": 2.72}, "how_its_cells_were_made": "The learned potential PET-MAD-S 1.6 cooled 6 melts of about 102 atoms (starting temperature 3000 to 3500 K) at 67 to 78 K/ps, with its pressure corrected to DFT's, to 45% of their starting temperature, and then to 300 K in a few ps. VASP, in r²SCAN+rVV10 without spin, then relaxed each glass's atoms and volume at 0 K. Springs kept the hot anions from pairing. So fast a quench leaves more disorder than a real glass has, and the composition may really crystallise or unmix.", "cell": "Number 6 of 6. One cell's values scatter about the glass's.", "atoms_in_the_cell": {"Al": 34, "Hf": 2, "O": 61, "Si": 3}, "structure": {"method": "A learned potential's quench, last relaxed in r²SCAN+rVV10 by our DFT code.", "cubic_cell_side_angstrom": 10.244, "positions_angstrom": {"Al": [[8.89, 5.96, 3.05], [9.0, 5.94, 5.77], [2.69, 4.78, 7.3], [4.15, 0.02, 5.58], [4.77, 5.94, 2.31], [5.83, 5.72, 7.13], [4.37, 2.96, 5.86], [9.69, 10.06, 9.14], [2.73, 4.82, 4.01], [8.63, 2.32, 0.19], [3.49, 1.89, 8.83], [9.08, 8.72, 3.77], [8.97, 0.13, 6.27], [6.61, 7.08, 4.32], [4.7, 5.09, 9.52], [6.48, 8.6, 6.64], [1.25, 7.01, 5.6], [4.85, 0.08, 0.01], [7.89, 4.51, 8.49], [3.47, 7.72, 0.03], [3.45, 1.98, 3.06], [6.97, 1.21, 8.22], [8.34, 1.38, 3.61], [1.54, 0.98, 6.88], [1.46, 9.61, 4.16], [3.79, 7.51, 5.08], [1.03, 8.61, 1.32], [3.4, 8.86, 7.88], [0.35, 3.16, 4.85], [4.01, 9.28, 2.63], [0.19, 3.47, 2.21], [1.57, 1.28, 0.49], [6.94, 8.67, 1.93], [0.66, 3.66, 9.36]], "Hf": [[7.45, 3.45, 5.61], [0.43, 6.81, 8.97]], "O": [[8.26, 7.57, 2.66], [2.21, 7.82, 9.03], [7.38, 2.79, 7.56], [1.31, 4.98, 8.39], [9.95, 6.72, 4.39], [3.28, 4.81, 2.21], [3.4, 3.18, 4.39], [6.74, 7.46, 7.99], [7.69, 5.3, 6.87], [9.12, 4.59, 2.09], [1.21, 4.38, 0.66], [6.24, 4.87, 8.87], [4.87, 9.3, 6.85], [9.2, 8.41, 8.83], [9.35, 4.17, 5.53], [5.78, 7.43, 2.75], [2.34, 0.18, 5.49], [2.08, 7.92, 4.3], [5.4, 9.71, 1.59], [5.53, 7.01, 5.81], [7.64, 5.64, 4.39], [4.95, 2.23, 2.28], [2.89, 0.4, 7.88], [9.93, 2.18, 3.48], [1.12, 4.2, 3.6], [7.22, 8.23, 0.25], [7.47, 10.05, 7.21], [7.19, 2.57, 1.02], [2.18, 5.37, 5.69], [0.71, 9.98, 0.15], [7.59, 8.33, 5.17], [10.19, 2.14, 0.93], [3.72, 3.69, 10.04], [3.31, 0.91, 0.18], [8.61, 6.08, 9.24], [2.78, 7.77, 6.57], [5.97, 4.69, 2.12], [7.15, 2.75, 3.6], [0.36, 9.21, 2.78], [4.48, 9.02, 4.32], [2.83, 0.32, 3.05], [3.99, 6.12, 3.96], [10.24, 0.32, 7.53], [4.39, 6.32, 0.5], [3.48, 3.12, 7.39], [10.21, 6.79, 6.85], [4.45, 8.84, 9.38], [2.25, 2.5, 1.8], [5.38, 1.25, 9.0], [5.56, 4.25, 5.98], [2.86, 8.41, 1.53], [1.63, 2.23, 9.17], [4.1, 5.69, 7.94], [0.43, 7.15, 0.65], [7.94, 10.03, 2.95], [9.17, 3.56, 9.26], [5.09, 1.46, 5.53], [8.33, 1.51, 5.39], [8.3, 0.88, 9.46], [10.0, 9.58, 5.08], [1.1, 2.48, 6.21]], "Si": [[6.28, 3.13, 2.23], [7.83, 7.53, 9.21], [2.7, 3.9, 1.05]]}}, "density": {"method": "The volume that VASP's r²SCAN+rVV10 gave after the learned potential's quench.", "known_error": "It was 4% from the measured density (root mean square) in 45 oxide glasses and dense films.", "g_per_cm3": 3.61}, "thermal_conductivity": {"method": "Calculated by the harmonic theory of Allen and Feldman, in r²SCAN+rVV10 without spin, by our plane-wave PAW DFT code. That relaxed the cell's atoms again at its volume, to 0.003 eV/Å, and found its force constants by perturbation theory, at 500 eV and Γ. They were interpolated to 4×4×4 wavevectors, with the long-ranged forces of the Born charges. A mode's diffusivity sums its couplings to the others by the heat flux, and we gave that sum's delta function a Gaussian's standard deviation of 1.5 meV, which is four spacings of the lower half of the modes. The modes have Bose–Einstein statistics, and the structure is frozen at every temperature. Anharmonicity, the long free paths of sound waves, any electrons' heat and a film's interfaces are left out.", "known_error": "It usually reads low, and it failed its check on films. For about 55 bulk oxide glasses at room temperature, it gave a median 0.8 of the measured value, and 0.65 to 1.1 for eight in ten. About a quarter of those were measured as diffusivities, which we multiplied by our own heat capacities. For 19 oxide and nitride films the median was 0.8 too, but that range was 0.5 to 1.6, and it predicted the changes between one laboratory's films no better than assuming none. In–Zn and In–Ga–Zn oxides read 0.45 to 0.75, and no oxide of Hf or Zr could be checked. Other temperatures are nearly unchecked, and the cold values can be much lower still, as Si₃N₄'s was at 100 K.", "at_300_k_w_per_m_k": 1.36, "along_x_y_and_z_at_300_k_w_per_m_k": [1.4, 1.25, 1.42], "by_temperature_w_per_m_k": {"100 K": 0.494, "150 K": 0.802, "200 K": 1.04, "250 K": 1.22, "300 K": 1.36, "400 K": 1.53, "500 K": 1.63, "600 K": 1.69}}, "dielectric_response": {"method": "Perturbation theory in r²SCAN+rVV10 by our DFT code, on a shifted 2×2×2 mesh, with the ions' part from the harmonic modes at Γ. One soft mode can dominate that part in a cell.", "known_error": "These weren't themselves checked against measurements. In 356 oxide cells both constants were a median 2% above those of a method in VASP, whose static constant erred by about 25% against measured oxides. That one was 1.6 to 1.8 times too high for five of nine films with much La or Zr, and only 0.4 to 0.6 of the four highest measured constants, those of Nb₂O₅, SrTa₂O₆, LaLuO₃ and a bismuth borate.", "electronic_dielectric_constant": 2.91, "static_dielectric_constant": 8.92, "mean_born_charges_e": {"Al": 2.8, "Hf": 4.5, "O": -1.87, "Si": 3.21}}, "run_times": ["r²SCAN+rVV10 relaxation, perturbation theory with a field and Allen–Feldman sums in our DFT code (100 atoms): 377 s on 16 vCPUs (AMD EPYC)."]}